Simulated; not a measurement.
{"formula": "CaMn2As2", "space_group": "I4/mmm", "property": "magnetic ordering temperature, exchange couplings and magnons", "method": {"name": "r²SCAN linear response, with a classical Monte Carlo", "program": "The DFT code and UppASD 6.0.2"}, "notes": ["These values belong to the calculated collinear order, which may well not be the real one, and another order would have others.", "The spins are turned slightly, with all the electrons free to relax, and the energy is mapped on E = −Σ J e·e over pairs of unit vectors, so a positive J favours parallel spins.", "The model leaves out anisotropy, which can hold a collinear order against a small gain.", "The Curie–Weiss temperature is much rougher than an ordering temperature, and can have the wrong sign where couplings compete.", "A coupling's neighbours are the number of such pairs that an atom of its first site has, on average.", "With the same couplings, quantum spins S would have mean-field and Curie–Weiss temperatures (S + 1)/S times as large as these classical ones.", "The remaining notes are on the crystal's structure and ground state.", "r²SCAN can choose the wrong magnetic order, or give one to a crystal that really has none."], "caution": "Some of these results are doubtful; see the notes after them.", "values": {"neel_temperature_K": null, "mean_field_temperature_K": null, "curie_weiss_temperature_K": -2810, "model_keeps_the_order": false, "magnon_bandwidth_meV": null, "mean_spins_with_what_they_induce_μB": {"Mn": 4.34}, "chief_couplings": [{"pair": "Mn–Mn", "distance_Å": 2.83, "neighbours": 4, "spins": "opposed", "J_meV": -99.6}, {"pair": "Mn–Mn", "distance_Å": 4.0, "neighbours": 4, "spins": "parallel", "J_meV": -52.5}, {"pair": "Mn–Mn", "distance_Å": 5.66, "neighbours": 4, "spins": "parallel", "J_meV": 2.6}, {"pair": "Mn–Mn", "distance_Å": 6.38, "neighbours": 2, "spins": "opposed", "J_meV": -23.9}, {"pair": "Mn–Mn", "distance_Å": 6.98, "neighbours": 8, "spins": "parallel", "J_meV": -5.6}, {"pair": "Mn–Mn", "distance_Å": 7.53, "neighbours": 4, "spins": "opposed", "J_meV": -4.8}, {"pair": "Mn–Mn", "distance_Å": 7.53, "neighbours": 4, "spins": "opposed", "J_meV": -1.7}]}, "structure": {"cell": {"a": 4.005, "c": 12.754}, "sites": [["Ca", "2a", 0, 0, 0], ["Mn", "4d", 0, 0.5, 0.25], ["As", "4e", 0, 0, 0.3704]], "relaxed_in": "r²SCAN", "starting_structure": "a calculated one from the Alexandria database"}, "ground_state": {"method": "r²SCAN", "program": "dft", "energy_above_hull_meV_per_atom": 84, "magnetic_order": "antiferromagnetic"}, "notes_on_the_results": {"notes": ["In this calculation it is an insulator, with a gap of 0.32 eV. That is judged on a k-mesh, between whose points so narrow a gap may close.", "All of one atom's couplings add up to: Mn +232 meV. In such a sum each counts as positive where it favours this order. The model fades them out between 7 and 14 Å, and each sum is of the faded ones, though the chief couplings are given whole. In the model, parallel spins lie 479 meV per spin above this order, with the structure held.", "Cooled in UppASD, the model ends in another collinear order, 14 meV per spin below this order. That gain is 11.0% of the cooled state's energy. In that state the Mn–Mn pairs at 2.83 Å that are opposed in this order have a mean cosine of 0.00, and the Mn–Mn pairs at 4.00 Å that are parallel in this order have a mean cosine of −1.00.", "In a classical Monte Carlo (UppASD) the cooled state orders at 453 K, against 1010 K in mean field. Since that state isn't the collinear order that was calculated, neither of its temperatures is given as a value. Couplings from small turns may not hold so far from the calculated order, so they suggest only that turning some spins would lower it.", "The response is on a k-mesh of 256 points, with a smearing of 0.05 eV.", "For Cr, Mn, Fe and Ni, r²SCAN's couplings are usually too strong (judging by Alaei et al., arXiv:2504.15764). Classical spins order too low, which partly hides that in the temperature.", "The remaining notes are on the crystal's structure and ground state.", "The crystal lies 84 meV per atom above another structure of this formula, one from the Materials Project in space group P-3m1.", "Calculated moments can open a gap as narrow as this crystal's in one that is really a metal, as r²SCAN's do in TaSe₂, though a real gap may also be wider."]}, "run_times": {"this_property": ["r²SCAN single point (5 atoms, 147 k-points, spin-polarised, light settings): 6 s on 4 vCPUs (AMD EPYC).", "r²SCAN single point with exchange couplings (5 atoms, 256 k-points, spin-polarised): 3.8 min on 4 vCPUs (Intel Xeon).", "UppASD, classical Heisenberg Monte Carlo temperature scan with the model's ground state (2 spins and 216 couplings per cell, supercells of some thousands of spins): 3.9 min on 2 vCPUs (AMD EPYC).", "Together these used 23 vCPU-minutes."]}}